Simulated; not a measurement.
{"formula": "TaRuCu2", "space_group": "I4/mmm", "property": "plasma frequency and Fermi velocity", "method": {"name": "r²SCAN", "program": "The DFT code and BoltzTraP2 26.3.1", "known_error": "In our tests on 28 metals, its plasma frequencies missed the measured ones by 13% in the median and were mostly too high, most of all in the magnets Fe and FeSn, at 1.7 and 2.6 times the measured."}, "notes": ["BoltzTraP2 interpolated the bands from 330 irreducible k-points. The sums over the Fermi surface are at 300 K, without spin–orbit coupling. The plasma frequency is Drude's, unscreened. All electrons are taken to have one mean free path λ, which isn't calculated. Correlations that make electrons heavier are left out."], "structure": {"cell": {"a": 3.636, "c": 8.185}, "sites": [["Ta", "2a", 0, 0, 0], ["Ru", "2b", 0, 0, 0.5], ["Cu", "4d", 0, 0.5, 0.25]], "relaxed_in": "r²SCAN", "starting_structure": "a calculated one from the Alexandria database"}, "values": {"plasma_frequency_eV": 4.73, "rms_fermi_velocity_1e5_m_per_s": 5.25, "resistivity_times_mean_free_path_1e-16_ohm_m2": 13.2, "lowest_plasma_frequency_eV": 3.75, "highest_plasma_frequency_eV": 5.15, "resistivity_times_mean_free_path_along_best_axis_1e-16_ohm_m2": 10.7, "resistivity_times_mean_free_path_along_worst_axis_1e-16_ohm_m2": 25.3}, "ground_state": {"method": "r²SCAN", "program": "dft", "energy_above_hull_meV_per_atom": 100, "magnetic_order": "none"}, "notes_on_the_results": {"notes": ["The plasma frequency is 5.15 eV in the ab plane and 3.75 along c, with a root mean square of 4.73. On their own k-mesh, these sums have 0.42 states per eV and atom at the Fermi level.", "The resistivity times λ is 10.7 × 10⁻¹⁶ Ω m² in the ab plane and 25.3 along c, with a harmonic mean of 13.2."]}, "run_times": {"this_property": ["r²SCAN single point with band energies, 3 runs (4 atoms, 864 k-points): from 6 s (bands at 330 k-points) to 17 s (bands at 320 k-points) on 4 vCPUs, summing to 34 s.", "BoltzTraP2, band interpolation and Boltzmann transport, 2 runs (4 atoms, 3 bands): 10 s (153 irreducible k-points) and 10 s (330 irreducible k-points) on 4 vCPUs (AMD EPYC).", "Together these used 3.6 vCPU-minutes."]}}